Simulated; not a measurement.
{"formula": "Zn3InAlO6", "space_group": "R3m", "property": "large polarons", "method": {"name": "r²SCAN, by Fröhlich's model and Feynman's solution of it, from the band masses, the Born charges and the vibrations at Γ", "program": "dft", "known_error": "In our tests on six simple semiconductors and halides, the electrons' coupling lay within 20% of the value that follows from measurements in five (listed by Devreese, arXiv:cond-mat/0004497) and was half of it in CuCl (whose measured phonon we took from memory), and holes, edges of d or f bands and compounds of Pb, Bi or Po weren't tested."}, "notes": ["Spin–orbit coupling is left out. Where an edge is made of the levels of In, other than s levels, it can change that carrier's mass severalfold, and the other values change with the mass.", "Masses are in electron masses, at the polar phonons' energy from each band edge, and α is the Fröhlich coupling. The model leaves out short-range forces, which can trap a carrier whatever its α.", "Here k is in the reciprocal vectors of the cell that is given.", "The remaining notes are on the crystal's structure and ground state.", "The gap of an oxide of Zn, Cd, In or tetravalent Sn in r²SCAN is often half the real one."], "caution": "Some of these results are doubtful; see the notes after them.", "values": {"electron_frohlich_coupling": 1.17, "electron_polaron_binding_meV": 82, "electron_polaron_mass_m_e": 0.34, "hole_frohlich_coupling": 3.73, "hole_polaron_binding_meV": 275, "hole_polaron_mass_m_e": 13, "mean_longitudinal_polar_phonon_meV": 69}, "structure": {"cell": {"a": 3.249, "c": 41.285}, "sites": [["Zn", "3a", 0, 0, 0], ["Zn", "3a", 0, 0, 0.1222], ["Zn", "3a", 0, 0, 0.5184], ["In", "3a", 0, 0, 0.2592], ["Al", "3a", 0, 0, 0.3944], ["O", "3a", 0, 0, 0.0612], ["O", "3a", 0, 0, 0.1699], ["O", "3a", 0, 0, 0.349], ["O", "3a", 0, 0, 0.44], ["O", "3a", 0, 0, 0.5659], ["O", "3a", 0, 0, 0.9527]], "relaxed_in": "r²SCAN", "starting_structure": "a calculated one, made by putting other elements into a structure from the Materials Project or the Crystallography Open Database and relaxing it with the learned potential PET-OMat"}, "ground_state": {"method": "r²SCAN", "program": "dft", "energy_above_hull_meV_per_atom": 33, "magnetic_order": "none"}, "notes_on_the_results": {"notes": ["ε∞ is 3.86 and ε₀ is 9.52, and 1/ε∞ − 1/ε₀, as a mean over directions, is 0.154. The longitudinal polar modes that screen most lie between 51 and 90 meV.", "Electrons, at Γ: the conductivity mass is 0.28, and α uses ⟨√m⟩² = 0.28. Summed over the polar modes, α is 1.17, and with a mean phonon of 69 meV the length √(ħ/2mω) is 14.0 Å. The polaron is bound by 82.3 meV, and its mass is 0.34.", "Holes, at the zone-boundary point k = (0, 0, 1.5): the conductivity mass is 3.1, and α uses ⟨√m⟩² = 2.8, over 2 bands. Summed over the polar modes, α is 3.73, and with a mean phonon of 70 meV the length √(ħ/2mω) is 4.4 Å. The polaron is bound by 275 meV, and its mass is 13. With the band's anisotropy, the coupling is taken to add to the polaron's mass as α = 5.18 would in a round band. The bands' mixing, which is left out, would make the polaron heavier. By direction and band, the masses run from about 0.60 to 160 or more, so one mass stands for them only roughly. So heavy a carrier, with so short a length, may really be a small polaron, which this model doesn't describe."]}, "run_times": {"this_property": ["r²SCAN DFPT Γ-point phonons, permittivity and Born charges with their ground state (11 atoms, 169 k-points, further k-points of its own for the field's response): 47 s on 16 vCPUs (AMD EPYC).", "r²SCAN single point with band energies, 2 runs (11 atoms, 100 k-points, bands at 56 k-points): 13 to 14 s each on 4 vCPUs (AMD EPYC).", "Together these used 14 vCPU-minutes."]}}